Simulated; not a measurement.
{"property": "hyperfine couplings of a paramagnetic defect, as ESR and ENDOR would see them", "host": "3C-SiC", "formula": "SiC", "defect": "an interstitial Si", "symbol": "Si_i", "charge": 3, "spin_S": "1/2", "method": "Every coupling is calculated by DFT, and not measured, in the plane-wave PAW program VASP 6.6.1 (a patched build), with the tensors as in Szász, Hornos, Marsman and Gali (Phys. Rev. B 88, 075202). Each is under its method's name: the screened hybrid HSE06; DD-PBE0, an unscreened hybrid with a share of 1/ε∞ = 0.153 of exact exchange (with ε∞ from r²SCAN in our DFT code); the meta-GGA r²SCAN; or the GGA PBEsol. With less exact exchange a trapped carrier tends to spread further. The cell has 216 sites, on r²SCAN's lattice from our DFT code, with the Γ point alone, a cutoff of 400 eV and the PAW files C and Si_GW. The starting structure and the spin came from an earlier search over sites, shapes and spins, in r²SCAN and HSE06 in our DFT code. HSE06 relaxed it at that spin, aiming at forces under 0.05 eV/Å. Each method was then made self-consistent at that one structure and spin, from HSE06's orbitals. The contact term includes VASP's perturbative term for the core's polarisation at C, which VASP finds with a GGA's potential in every method. It leaves out the frozen core's polarisation at Si. The calculation is scalar-relativistic, with no spin–orbit coupling, and so has no g shift and no orbital term. It has no vibrations either. Nuclear spins, moments and abundances are from EasySpin's table, after Stone (IAEA INDC(NDS)-0658 and 0650).", "lab_check": "For nuclei other than transition-metal guests' own, the method passed its check against 73 measured couplings of 45 centres: HSE06's median error in a coupling's size was 7%, with 65 within 30%. DD-PBE0's was 7%, r²SCAN's 10% and PBEsol's 19%. HSE06's median error in 16 measured quadrupole couplings' sizes was 8%, and 58 of 71 centres had the point group of their source's model. Signs weren't checked, and many of the measured values were read from abstracts or from others' tables. Another 8 measured centres have no finished calculation.", "known_error": "In tests in HSE06 on a few centres, the largest coupling of the atom with the most spin changed by up to 7% in a cell twice as large (5 centres, in SiC, AlN, Si₃N₄ and HfO₂), by up to 3% with a higher cutoff and finer grids (9 centres), and by under 1% when relaxed further (10). In the first two of those tests, weaker couplings changed by up to 11% and 6%. All of those were at the Γ point. For five more centres in smaller cells of InGaZnO₄, In₂O₃ and ZnO, three of them at a mean-value point, the higher cutoff and finer grids changed none by over 4%. In narrower gaps the spin reaches further, and the errors are larger: for Se⁺ in Si, in PBEsol, 512 sites on a mesh changed the nearest Si's coupling by about 20%, and a weaker one by over a factor of two. Each PAW file was tested on a few small radicals or free ions, against all-electron X2C in PySCF in the same functional, with the coupling's operator by our own code. Each isotope below has VASP's error in a for the worst test with s-like spin, and for the worst with pure p or d spin, whose a comes from polarisation alone, where there was such a test. Those errors are percentages of the all-electron HSE06 value, and a positive one lies on the side away from zero. With p or d spin, much of r²SCAN's and PBEsol's difference from HSE06 in a is this error in the core's treatment, so b and the atoms' spins compare the functionals more fairly. The field gradients weren't tested in that way. Quadrupole couplings of B, Zn, Ga, Ge and In may be somewhat off. Searching 47 defects again, with three times the random moves, found a state that was over 0.1 eV lower at 5 of their 154 stable charges (3%), all in oxides.", "definitions": "Couplings are for H = S·A·I, with the state's whole spin S, and include the sign of the isotope's magnetic moment. The isotropic part a is the contact term. The axial part b is half of the dipolar principal value of largest size, so an axial tensor has a + 2b along its axis and a − b across it. At g = 2, 28.0 MHz splits a line by 1 mT. Vzz is the electric field gradient's principal value of largest size, and η is |Vxx − Vyy|/|Vzz|. In the methods other than HSE06, b and Vzz are from the principal values whose axes lie nearest to HSE06's. An atom's spin is the net spin, in electrons, of all the space that is nearer to it than to any other atom, so a vacancy's is shared among its neighbours. The parts by angular momentum are those within its PAW sphere, which misses much of a diffuse orbital and can take in some of a neighbour's. Places are in Å from the defect's middle. They and the axes are in the Cartesian frame of the primitive cell below. A small v is a vacancy.", "notes": ["In HSE06 38% of the net spin lies on the half of the cell's atoms that are furthest from the defect and from its main spins, so the cell is too small for this state, and its couplings would be quite different in a real crystal.", "No mesh was run in this host to show the one k-point's error. In most centres in 4H-SiC a mesh moves some shell's coupling by over a tenth in PBEsol, so some here are probably as rough."], "structure_in_HSE06": {"in_words": "One Si lies between the sites, with 4 C at 1.82 to 1.83 Å and 6 Si at 2.38 to 2.40 Å.", "atoms_as_element_x_y_z_spin": ["Si 0.00 0.00 0.00 0.03", "C 1.05 1.05 -1.05 0.01", "C -1.05 1.06 1.05 0.01", "C 1.06 -1.05 1.05 0.01", "C -1.05 -1.05 -1.06 0.01", "Si -2.38 0.00 0.00 0.01", "Si 0.00 0.00 2.38 0.01", "Si 0.00 -2.38 0.00 0.01", "Si -0.01 -0.01 -2.40 0.03", "Si -0.01 2.40 0.01 0.03", "Si 2.40 -0.01 0.01 0.03"]}, "spin_on_all_atoms_by_element": {"HSE06": {"C": 0.22, "Si": 0.78}, "DD-PBE0": {"C": 0.23, "Si": 0.78}, "r²SCAN": {"C": 0.23, "Si": 0.77}, "PBEsol": {"C": 0.26, "Si": 0.74}}, "isotopes": {"²⁹Si": {"I": "1/2", "γ/2π_MHz/T": -8.465, "natural_abundance_percent": 4.6832, "tests_on_radicals": {"with s-like spin": {"all_electron_a_in_HSE06_MHz": -416, "VASP's_error_percent": {"HSE06": 1, "r²SCAN": -5, "PBEsol": 2}}, "with pure p spin": {"all_electron_a_in_HSE06_MHz": -145, "VASP's_error_percent": {"HSE06": 3, "r²SCAN": -15, "PBEsol": 8}}, "VASP's_error_in_b_in_HSE06_percent": -1}}, "¹³C": {"I": "1/2", "γ/2π_MHz/T": 10.708, "natural_abundance_percent": 1.07, "tests_on_radicals": {"with s-like spin": {"all_electron_a_in_HSE06_MHz": 288, "VASP's_error_percent": {"HSE06": 1, "r²SCAN": 9, "PBEsol": 5}}, "with pure p spin": {"all_electron_a_in_HSE06_MHz": 83.2, "VASP's_error_percent": {"HSE06": 5, "r²SCAN": 40, "PBEsol": 19}}, "VASP's_error_in_b_in_HSE06_percent": 3}}}, "about_the_shells": "No symmetry was imposed on the runs. The approximate point group has those of the crystal's operations that keep the nearby atoms within 0.07 Å (0.2 Å in a flexible network, if its bonds match), and the main spins and their couplings within 15%, in HSE06 or on a mesh if one was run. Spins and tensors are averaged over it, since the supercell and its k-point often have less symmetry than the defect. Where they split like nuclei by more than that, the group found is too low. A shell is the nuclei of one element that lie about as far from the defect's middle and whose principal values match within about 5% of the largest, by symmetry or by chance. Its values are their mean, and its place, neighbours and axis are those of one of them. Only the defect's own atoms, those with the most spin and the most strongly coupled are given, and none that lies nearly as close to the defect's image in the next cell. The values are for one frozen structure, whose spin can be gathered on fewer atoms than ESR finds. A real centre that hops or tunnels between like distortions shows their average, and one on another of the host's sites may differ.", "approximate_point_group": "C3v", "shells": [{"nucleus": "²⁹Si", "count": 1, "role": "the defect's own and the one with the most spin in HSE06", "place_Å": "0.00 0.00 0.00", "neighbours": "4 C at 1.82 to 1.83 Å and 6 Si at 2.38 to 2.40 Å", "spin_on_each_atom": {"HSE06": 0.032, "DD-PBE0": 0.03, "r²SCAN": 0.033, "PBEsol": 0.025}, "spin_in_its_sphere_in_HSE06": {"p": 0.007, "d": 0.007}, "isotropic_a_MHz": {"DD-PBE0": -2.34, "r²SCAN": -3.71}, "axial_b_MHz": {"HSE06": -2.33, "DD-PBE0": -2.28, "r²SCAN": -2.58, "PBEsol": -1.95}, "principal_values_in_HSE06_MHz": [-7.24, -0.23, -0.23], "axis_of_b_in_HSE06": "0.58 0.58 -0.58"}, {"nucleus": "¹³C", "count": 1, "place_Å": "1.05 1.05 -1.05", "from_the_nearest_atom_with_the_most_spin_Å": 1.82, "neighbours": "5 Si at 1.82 to 2.02 Å", "spin_on_each_atom": {"HSE06": 0.009, "DD-PBE0": 0.009, "r²SCAN": 0.011, "PBEsol": 0.009}, "spin_in_its_sphere_in_HSE06": {"s": 0.008}, "isotropic_a_MHz": {"DD-PBE0": 62.4}, "core's_part_of_a_in_HSE06_MHz": 1.94, "axial_b_MHz": {"HSE06": 0.14, "DD-PBE0": 0.13, "r²SCAN": 0.13, "PBEsol": 0.08}, "principal_values_in_HSE06_MHz": [64.0, 63.5, 63.5]}, {"nucleus": "¹³C", "count": 3, "place_Å": "1.11 1.11 3.29", "from_the_nearest_atom_with_the_most_spin_Å": 3.65, "neighbours": "4 Si at 1.82 to 1.90 Å", "spin_on_each_atom": {"HSE06": 0.005, "DD-PBE0": 0.005, "r²SCAN": 0.006, "PBEsol": 0.005}, "spin_in_its_sphere_in_HSE06": {"s": 0.004, "p": 0.001}, "isotropic_a_MHz": {"DD-PBE0": 30.1, "r²SCAN": 29.7}, "core's_part_of_a_in_HSE06_MHz": 0.85, "axial_b_MHz": {"HSE06": 0.06, "DD-PBE0": 0.07, "r²SCAN": 0.06, "PBEsol": 0.06}, "principal_values_in_HSE06_MHz": [30.6, 30.4, 30.4]}, {"nucleus": "¹³C", "count": 3, "place_Å": "-3.25 1.09 3.25", "from_the_nearest_atom_with_the_most_spin_Å": 4.73, "neighbours": "4 Si at 1.87 to 1.91 Å", "spin_on_each_atom": {"HSE06": 0.004, "DD-PBE0": 0.004, "r²SCAN": 0.004, "PBEsol": 0.004}, "spin_in_its_sphere_in_HSE06": {"s": 0.003}, "isotropic_a_MHz": {"DD-PBE0": 22.4, "r²SCAN": 22.1}, "core's_part_of_a_in_HSE06_MHz": 0.65, "axial_b_MHz": {"HSE06": 0.04, "DD-PBE0": 0.04, "r²SCAN": 0.04, "PBEsol": 0.04}, "principal_values_in_HSE06_MHz": [22.7]}, {"nucleus": "¹³C", "count": 4, "place_Å": "-3.26 -3.26 3.26", "from_the_nearest_atom_with_the_most_spin_Å": 5.65, "neighbours": "4 Si at 1.87 to 1.89 Å", "spin_on_each_atom": {"HSE06": 0.003, "DD-PBE0": 0.003, "r²SCAN": 0.003, "PBEsol": 0.003}, "spin_in_its_sphere_in_HSE06": {"s": 0.002}, "isotropic_a_MHz": {"DD-PBE0": 17.5, "r²SCAN": 17.2}, "core's_part_of_a_in_HSE06_MHz": 0.55, "axial_b_MHz": {"HSE06": 0.02, "DD-PBE0": 0.02, "r²SCAN": 0.03, "PBEsol": 0.03}, "principal_values_in_HSE06_MHz": [17.5, 17.5]}, {"nucleus": "¹³C", "count": 6, "place_Å": "5.46 1.10 3.27", "from_the_nearest_atom_with_the_most_spin_Å": 6.45, "neighbours": "4 Si at 1.87 to 1.89 Å", "spin_on_each_atom": {"HSE06": 0.003, "DD-PBE0": 0.003, "r²SCAN": 0.003, "PBEsol": 0.003}, "spin_in_its_sphere_in_HSE06": {"s": 0.002}, "isotropic_a_MHz": {"r²SCAN": 16.1}, "core's_part_of_a_in_HSE06_MHz": 0.51, "axial_b_MHz": {"HSE06": -0.01, "DD-PBE0": -0.01, "r²SCAN": -0.01, "PBEsol": -0.01}}, {"nucleus": "²⁹Si", "count": 3, "place_Å": "-0.01 2.40 0.01", "from_the_nearest_atom_with_the_most_spin_Å": 2.4, "neighbours": "4 C at 1.81 to 2.01 Å and 1 Si at 2.40 Å", "spin_on_each_atom": {"HSE06": 0.027, "DD-PBE0": 0.027, "r²SCAN": 0.028, "PBEsol": 0.024}, "spin_in_its_sphere_in_HSE06": {"s": 0.001, "p": 0.008, "d": 0.002}, "isotropic_a_MHz": {"DD-PBE0": -5.44, "r²SCAN": -9.27}, "axial_b_MHz": {"HSE06": -2.78, "DD-PBE0": -2.75, "r²SCAN": -2.95, "PBEsol": -2.42}, "principal_values_in_HSE06_MHz": [-11.5, -3.15, -3.15], "axis_of_b_in_HSE06": "0.69 -0.22 -0.69"}, {"nucleus": "²⁹Si", "count": 3, "place_Å": "0.00 0.00 2.38", "from_the_nearest_atom_with_the_most_spin_Å": 2.38, "neighbours": "4 C at 1.81 to 2.00 Å and 1 Si at 2.38 Å", "spin_on_each_atom": {"HSE06": 0.015, "DD-PBE0": 0.015, "r²SCAN": 0.014, "PBEsol": 0.013}, "spin_in_its_sphere_in_HSE06": {"p": 0.001, "d": 0.003}, "isotropic_a_MHz": {"DD-PBE0": -1.33, "r²SCAN": -2.29}, "axial_b_MHz": {"HSE06": -0.42, "DD-PBE0": -0.42, "r²SCAN": -0.45, "PBEsol": -0.4}, "principal_values_in_HSE06_MHz": [-2.18, -0.99, -0.87], "axis_of_b_in_HSE06": "0.59 0.59 0.54"}], "agreement_between_methods": {"about": "Each is against HSE06. The overlap is 1 − Σ|s − s′|/Σ(|s| + |s′|) over all atoms, and is 1 where their spins are the same. The counts and the mean are over the shells above that have a principal value of 5 MHz or more in HSE06, and the mean is of the changes' sizes, in the principal value whose axis lies nearest to that of HSE06's largest.", "DD-PBE0": {"overlap_of_the_atoms'_spins": 0.99, "shells_with_the_same_sign_of_a": "7 of 7", "same_strongest_shell": true, "mean_change_in_the_largest_principal_value_percent": 2}, "r²SCAN": {"overlap_of_the_atoms'_spins": 0.98, "shells_with_the_same_sign_of_a": "7 of 7", "same_strongest_shell": true, "mean_change_in_the_largest_principal_value_percent": 9}, "PBEsol": {"overlap_of_the_atoms'_spins": 0.96, "shells_with_the_same_sign_of_a": "7 of 7", "same_strongest_shell": true, "mean_change_in_the_largest_principal_value_percent": 8}}, "host_crystal": {"space_group": "F-43m", "primitive_cell_Å": ["2.1783 -2.1783 0.0000", "-2.1783 0.0000 -2.1783", "2.1783 2.1783 0.0000"], "supercell_matrix": [[-3, 0, 3], [-3, 0, -3], [-3, -6, -3]], "nearest_image_Å": 13.1}, "run_times": ["a rough start in PBEsol or PBEsol+U, an HSE06 relaxation, and the couplings in HSE06 and then in the three other methods, in VASP (217 atoms): 7,007 s on 16 vCPUs (AMD EPYC)."]}